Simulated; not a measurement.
{"formula": "MgBeSn2As4", "space_group": "I-4", "property": "Seebeck coefficient against doping and temperature", "of": {"carriers": "holes"}, "method": {"name": "Boltzmann equation at a constant relaxation time, on HSE06's bands with spin–orbit coupling, as our own script fitted them to its levels and r²SCAN's", "program": "The DFT code and BoltzTraP2 26.3.1", "known_error": "In our tests on 16 doped crystals with gaps under 1 eV in r²SCAN, it missed 66 measured coefficients by 20 μV/K in the median, and nine in ten by under 70."}, "notes": ["Each mass is that of one parabolic band with as many holes and the same conductivity or Seebeck coefficient.", "The values without an axis are for grains of all orientations side by side.", "While one sign of carrier conducts, the coefficient depends on how the relaxation time changes with energy, and not on its length. The second set of values has scattering in proportion to the density of states, which in doped crystals missed measurements by more, nearly always falling short, and sometimes had the wrong sign.", "Doping only moves the Fermi level in the static crystal's bands, which is crude at 10²¹ per cm³. Phonon drag and polarons are left out, and whether the crystal can be so doped or so heated isn't calculated.", "The remaining notes are on the crystal's structure and ground state.", "With spin–orbit coupling a gap in r²SCAN+rVV10 is usually too narrow, so it needn't be nearer the real one than the gap without."], "caution": "The crystal's structure or ground state is in some doubt; see the notes after the results.", "values": {"net_doping_per_cm3": [1e+18, 1e+19, 1e+20, 1e+21], "seebeck_coefficient_microvolt_per_K": {"300 K": [422, 244, 107, 40], "600 K": [558, 363, 189, 78], "900 K": [631, 436, 250, 110]}, "seebeck_coefficient_with_scattering_by_density_of_states_microvolt_per_K": {"300 K": [297, 133, 54, 17], "600 K": [443, 254, 108, 35], "900 K": [521, 330, 158, 52]}, "seebeck_coefficient_by_axis_microvolt_per_K": {"a": {"300 K": [415, 239, 107, 40], "600 K": [555, 361, 188, 78], "900 K": [629, 435, 250, 111]}, "c": {"300 K": [439, 255, 108, 40], "600 K": [563, 368, 191, 77], "900 K": [635, 439, 252, 110]}}, "conductivity_over_relaxation_time_1e18_per_ohm_m_s": {"300 K": [0.064, 0.6, 5.5, 47], "600 K": [0.056, 0.55, 5.3, 46], "900 K": [0.052, 0.52, 5.0, 46]}, "conductivity_over_relaxation_time_by_axis_1e18_per_ohm_m_s": {"a": {"300 K": [0.069, 0.64, 5.7, 48], "600 K": [0.058, 0.58, 5.5, 48], "900 K": [0.054, 0.54, 5.2, 47]}, "c": {"300 K": [0.053, 0.53, 5.1, 44], "600 K": [0.051, 0.5, 4.9, 44], "900 K": [0.048, 0.48, 4.7, 43]}}, "undoped_seebeck_coefficient_microvolt_per_K": {"600 K": -408, "900 K": -241}, "undoped_seebeck_coefficient_with_scattering_by_density_of_states_microvolt_per_K": {"600 K": -644, "900 K": -444}, "undoped_seebeck_coefficient_by_axis_microvolt_per_K": {"a": {"600 K": -480, "900 K": -313}, "c": {"600 K": -178, "900 K": 2}}, "undoped_conductivity_over_relaxation_time_1e18_per_ohm_m_s": {"600 K": 3.9e-05, "900 K": 0.0038}, "undoped_conductivity_over_relaxation_time_by_axis_1e18_per_ohm_m_s": {"a": {"600 K": 4.4e-05, "900 K": 0.0044}, "c": {"600 K": 2.8e-05, "900 K": 0.0026}}, "undoped_carriers_of_each_sign_per_cm3": {"600 K": 220000000000000.0, "900 K": 2.6e+16}, "fermi_level_below_the_valence_band_top_eV": {"300 K": [-0.05, 0.02, 0.12, 0.37], "600 K": [-0.18, -0.05, 0.09, 0.36], "900 K": [-0.33, -0.15, 0.04, 0.34]}, "conductivity_mass_in_electron_masses": {"300 K": [0.44, 0.47, 0.51, 0.6], "600 K": [0.51, 0.51, 0.53, 0.61], "900 K": [0.54, 0.54, 0.56, 0.62]}, "seebeck_mass_in_electron_masses": {"300 K": [0.57, 0.65, 0.84, 1.3], "600 K": [0.82, 0.84, 0.94, 1.3], "900 K": [0.99, 0.99, 1.1, 1.4]}, "highest_power_factor_over_relaxation_time_1e10_W_per_m_K2_s": {"300 K": 7.5, "600 K": 28, "900 K": 56}, "doping_at_that_power_factor_per_cm3": {"300 K": 1e+21, "600 K": 1e+21, "900 K": 1e+21}, "seebeck_coefficient_at_that_power_factor_microvolt_per_K": {"300 K": 40, "600 K": 78, "900 K": 110}, "with_a_coefficient_of_at_least_100_microvolt_per_K": {"highest_power_factor_over_relaxation_time_1e10_W_per_m_K2_s": {"300 K": 6.4, "600 K": 26}, "doping_at_that_power_factor_per_cm3": {"300 K": 1e+20, "600 K": 5e+20}, "seebeck_coefficient_at_that_power_factor_microvolt_per_K": {"300 K": 100, "600 K": 101}}, "gap_of_these_bands_eV": 1.2}, "structure": {"cell": {"a": 5.787, "c": 11.729}, "sites": [["Mg", "2a", 0, 0, 0], ["Be", "2c", 0, 0.5, 0.25], ["Sn", "2b", 0, 0, 0.5], ["Sn", "2d", 0, 0.5, 0.75], ["As", "8g", 0.2217, 0.273, 0.1341]], "relaxed_in": "r²SCAN+rVV10", "starting_structure": "a calculated one from the Open Quantum Materials Database"}, "ground_state": {"method": "r²SCAN+rVV10", "program": "dft", "energy_above_hull_meV_per_atom": 23, "magnetic_order": "none"}, "notes_on_the_results": {"notes": ["The bands are r²SCAN's, corrected by a fit to HSE06's own levels at 51 k-points. Near the edges the fit misses a point that is left out of it by about 2 meV, on average.", "The bands have a gap of 1.20 eV, against a gap of 0.84 eV in r²SCAN with spin–orbit coupling.", "Within 0.3 eV of their top, the valence bands have maxima at Γ (one valley) and at Γ (one valley, 0.07 eV lower).", "The sums count the calculated bands' states within 1.2 eV of the band edges, with BoltzTraP2's limit on the Fermi function's argument (fd._FD_XMAX) set to 60. For the second set, our script finds the mean squared velocity at each energy in bins of 0.005 meV, on up to eight randomly shifted k-meshes.", "BoltzTraP2 interpolated the bands from 300 k-points that symmetry leaves distinct, and misses further points near the edges by about 1 meV. As a check, the sums were repeated with those further points in the interpolation, with other random shifts. That changes the given tables of Seebeck coefficients and conductivities by 1% or less, with a coefficient's size taken as at least 86 μV/K and at most 500.", "The undoped values hang on the gap, and the coefficient above all on the assumption that electrons and holes have the same relaxation time. At 600 and 900 K they hold only for a perfect crystal, since a real one's defects can outnumber so few carriers. At 300 K so few carriers cross the gap that they aren't given.", "The highest power factor is sought among the dopings of 10¹⁷ to 10²¹ per cm³ that give the coefficient the carriers' own sign, and leave the Fermi level within 0.5 eV of the gap. At 300, 600 and 900 K it is still rising at one of those limits. At 300 and 600 K its coefficient is under 100 μV/K in size, so the carriers' own conduction of heat would leave a poor thermoelectric.", "The remaining notes are on the crystal's structure and ground state.", "At its size, the gap in r²SCAN+rVV10 is typically 20 to 40% too narrow, by our tests, and can be under half the real one."]}, "run_times": {"this_property": ["r²SCAN single point, 2 runs (8 atoms): 7 s (200 k-points) and 8 s (4×4×4 k-mesh) on 4 vCPUs.", "r²SCAN single point with band energies, 2 runs (8 atoms, 128 k-points): 10 s (bands at 8 k-points) and 16 s (bands at 97 k-points) on 4 vCPUs.", "r²SCAN+SOC single point with band energies, 7 runs (8 atoms, 5×5×5 k-mesh): from 9 s (bands at 20 k-points) to 94 s (bands at 134 k-points) on 16 vCPUs, summing to 3.0 min.", "Gaussian-process model of a hybrid's correction to the bands, 3 runs: 2 s each on 4 vCPUs (Intel Xeon), summing to 6 s.", "HSE06+SOC single point with band energies, 2 runs (8 atoms, 16 k-points, light settings): 1.9 min (bands at 20 k-points) and 2.5 min (bands at 26 k-points) on 16 vCPUs (AMD EPYC).", "BoltzTraP2, band interpolation and Boltzmann transport, 2 runs (8 atoms, 14 bands): 49 s (300 irreducible k-points) and 49 s (336 irreducible k-points) on 4 vCPUs (AMD EPYC).", "BoltzTraP2, band interpolation and search for valleys (8 atoms, 14 bands, 300 irreducible k-points): 12 s on 4 vCPUs (Intel Xeon).", "Together these used 2.1 vCPU-hours."]}}